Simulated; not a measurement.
{"formula": "Ni3Cu2Ga2", "space_group": "C2/m", "property": "electric field gradients and quadrupole couplings", "method": {"name": "r²SCAN", "program": "our DFT code", "known_error": "In our tests on 74 crystals, 83 quadrupole couplings of various elements lay typically 10% from the measured ones, and within 25% four times in five, though small ones can be far off."}, "notes": ["The gradients are for atoms at rest. Vzz is the tensor's principal value of largest size. A coupling is the size of eQVzz/h, for the isotope's tabulated quadrupole moment Q (Stone, IAEA, INDC(NDS)-0833, 2021). A site's number counts its element's sites in the structure's order."], "caution": "Some of these results are doubtful; see the notes after them.", "values": {"sites": {"Ni1": {"Vzz_1e21_V_per_m2": -2.59, "asymmetry": 0.07, "isotope": "61Ni", "quadrupole_coupling_size_MHz": 10.2, "highest_NQR_line_MHz": 5.08}, "Ni2": {"Vzz_1e21_V_per_m2": 2.07, "asymmetry": 0.15, "isotope": "61Ni", "quadrupole_coupling_size_MHz": 8.12, "highest_NQR_line_MHz": 4.08}, "Cu": {"Vzz_1e21_V_per_m2": -2.65, "asymmetry": 0.51, "Vzz_axis": "at 17° to its shortest bond (to Ni)", "isotope": "63Cu", "quadrupole_coupling_size_MHz": 14.1, "highest_NQR_line_MHz": 7.34}, "Ga": {"Vzz_1e21_V_per_m2": 4.22, "asymmetry": 0.04, "isotope": "69Ga", "quadrupole_coupling_size_MHz": 17.4, "highest_NQR_line_MHz": 8.73}}}, "structure": {"cell": {"a": 7.668, "b": 3.668, "c": 5.923, "beta": 100.9}, "sites": [["Ni", "2a", 0, 0, 0], ["Ni", "4i", 0.2811, 0, 0.8504], ["Cu", "4i", 0.1407, 0, 0.42], ["Ga", "4i", 0.4224, 0, 0.2564]], "relaxed_in": "r²SCAN", "starting_structure": "a calculated one from the Alexandria database"}, "ground_state": {"method": "r²SCAN", "program": "our DFT code", "energy_above_hull_meV_per_atom": 69, "magnetic_order": "none"}, "notes_on_the_results": {"notes": ["By Löwdin's projections, Cu's d orbitals hold 9.73 electrons, and dxy + dx²−y² − (dxz + dyz)/2 − dz² is −0.01, with z along the axis of Vzz. These counts move charge from anions to cations, so they compare only between sites with like neighbours, and to about 0.03 electron. A positive imbalance makes Vzz more positive, but uneven p orbitals, which aren't counted, often outweigh it.", "The gradient at Ni1 and Ni2 is less sure than the known error says. In our repeats of gradients over 0.3 × 10²¹ V/m² that passed our other checks, our DFT code's and VASP's sizes differed by over a quarter at 17 of 48 sites of Ni and 12 of 44 of Ir, against 4% of all others.", "At Ni1, Ni2 and Ga, a coarser mesh of k-points may change the gradient by up to a quarter, or by 0.04 × 10²¹ V/m² where it is small."]}, "run_times": {"this_property": ["Our DFT code, r²SCAN single point with electric field gradients, 2 runs (7 atoms): 24 s (2,400 k-points) and 55 s (5,082 k-points) on 16 vCPUs (AMD EPYC).", "Our DFT code, r²SCAN single point (7 atoms, 1,176 k-points): 22 s on 16 vCPUs (AMD EPYC).", "Together these used 27 vCPU-minutes."]}}